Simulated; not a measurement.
{"formula": "Sr2Zn15Al2", "space_group": "R-3m", "property": "orbital make-up of the electronic states", "method": {"name": "r²SCAN, with Löwdin's projections of the states", "program": "our DFT code", "known_error": "In our tests on 61 crystals, our DFT code and VASP agreed within 0.05 eV on a centre and 1 point on a share nine times in ten, but another choice of orbitals often changes a share by 10 to 60% of itself, and typically moves a centre by 0.1 eV, or by 0.3 for an early metal's d and 0.7 for a metal's p."}, "notes": ["Our DFT code projects the states on free atoms' orbitals, made orthogonal by Löwdin's method, and our own script averages over energy, so counts and shares are approximate.", "A shell's centre is the mean energy of the middle 80% of its filled states, over all its element's atoms, and its marks are the means around their 10% and 90% points. Its count includes its share of the bonds, so a formally empty shell has one too.", "In our tests against measurement (in arXiv:1505.05245 and arXiv:2007.11150), r²SCAN put the d states of Zn and Cd 1.6 to 3.2 eV too high.", "Energies are from the Fermi level, and states are counted down to −17 eV. A shell may have gaps between its marks, so its centre is a mean and needn't be a level. Weight in a distant band can pull a mark far out, and the centre too.", "Densities of states are of both spins, and are converged to about 5%, except beside narrow peaks and in dips. Those at the Fermi level are averaged over about 0.1 eV, so beside a steep edge they take in its tail.", "The empty d shell of Sr is projected on for the shares, and not for the counts.", "The d shell of Sr is wide enough to take in part of the neighbours' states, so its weight at the Fermi level can be too high."], "caution": "Some of these results are doubtful; see the notes after them.", "values": {"filled_shells": {"Zn 3d": {"electrons_per_atom": 10.0, "centre_eV": -7.74, "lower_mark_eV": -8.4, "upper_mark_eV": -7.2}, "Al 3p": {"electrons_per_atom": 3.3, "centre_eV": -3.7, "lower_mark_eV": -8.4, "upper_mark_eV": -0.8}}, "states_at_the_fermi_level_per_eV_per_atom": 0.18, "mean_states_per_eV_per_atom_in_ranges_from_the_fermi_level": {"−1.5 to 0 eV": 0.32, "−0.3 to 0 eV": 0.23, "0 to 0.3 eV": 0.19, "0 to 1.5 eV": 0.24}, "shares_at_the_fermi_level_percent": {"Sr 4d": 27, "Al 3p": 11, "Zn 3d": 2, "the rest": 60}, "states_at_the_fermi_level_per_eV_per_atom_of_its_element": {"Sr 4d": 0.47, "Zn 3d": 0.005, "Al 3p": 0.2}}, "structure": {"cell": {"a": 9.093, "c": 13.234}, "sites": [["Sr", "6c", 0, 0, 0.3402], ["Zn", "9d", 0.5, 0, 0.5], ["Zn", "18f", 0.2916, 0, 0], ["Zn", "18h", 0.1649, 0.8351, 0.4897], ["Al", "6c", 0, 0, 0.0985]], "relaxed_in": "r²SCAN", "starting_structure": "a calculated one from the Alexandria database"}, "ground_state": {"method": "r²SCAN", "program": "our DFT code", "energy_above_hull_meV_per_atom": 43, "magnetic_order": "none"}, "notes_on_the_results": {"notes": ["Within 1.5 eV of the Fermi level the density of states, per eV and atom and averaged over about 0.1 eV, is highest (0.39) at −0.95 eV. Within 1.5 eV of the Fermi level it is lowest (0.18) at +0.45 eV.", "The rest of the states lies in shells that aren't named, such as most elements' outer s, or in no orbital, as between the atoms. At the Fermi level it is so large that the named shells are a poor description. Most metals' empty p shells aren't projected on, so their neighbours' counts and shares take in part of that weight."]}, "run_times": {"this_property": ["Our DFT code, r²SCAN single point with density of states, 2 runs (19 atoms, 6×6×6 k-mesh, 10×10×10 k-mesh for the density of states): 38 to 47 s each on 16 vCPUs (AMD EPYC).", "Of these, the runs added for the analysis of the shells (methods run: r²SCAN) used 13 vCPU-minutes.", "Of these, the runs added for the analysis of the Fermi level (methods run: r²SCAN) used 10 vCPU-minutes.", "A calculation may also rest on runs that weren't added for it."]}}